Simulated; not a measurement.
{"formula": "Co4Nb2O9", "space_group": "P-3c1", "property": "relaxed structure and ground state", "method": {"name": "revPBE", "program": "dft", "in_general": "The crystal is relaxed with density functional theory in a plane-wave PAW code, using revPBE, a GGA functional, with spin. DFT starts from a learned potential's guess (PET-MAD or PET-OMat) where that lies near the starting structure, and from the starting structure too where the guess goes far. A few collinear magnetic orders are tried wherever a moment survives, and the relaxation keeps the starting symmetry unless such an order lowers it. All this is at 0 K, for perfectly ordered crystals, without zero-point energy, spin–orbit coupling, a Hubbard U or long-range dispersion forces.", "caveats": ["The ground state's runs didn't search the filling of the open d or f shell, so a state of lower energy, perhaps with a gap, may have been missed."]}, "structure": {"cell": {"a": 5.178, "c": 14.398}, "sites": [["Co", "4d", "1/3", "2/3", 0.0087], ["Co", "4d", "1/3", "2/3", 0.3088], ["Nb", "4c", 0, 0, 0.143], ["O", "6f", 0.2939, 0, 0.25], ["O", "12g", 0.0143, 0.3386, 0.9162]], "relaxed_in": "revPBE", "starting_structure": "a measured one from the Crystallography Open Database", "before_relaxation": {"space_group": "P-3c1", "cell": {"a": 5.174, "c": 14.146}, "sites": [["Co", "4d", "1/3", "2/3", 0.0138], ["Co", "4d", "1/3", "2/3", 0.307], ["Nb", "4c", 0, 0, 0.1422], ["O", "6f", 0.2876, 0, 0.25], ["O", "12g", 0.0235, 0.3414, 0.9153]]}}, "values": {"volume_Å3_per_atom": 11.14, "density_g_per_cm3": 5.62, "formation_energy_eV_per_atom": -1.44, "band_gap_eV": 0.09, "least_direct_gap_eV": 0.11, "magnetic_order": "antiferromagnetic", "net_spin_moment_μB_per_formula_unit": 0.0, "largest_atomic_spin_moment_μB": 2.45}, "measured": ["Measured at 297 K: a = 5.174 Å and c = 14.146 Å (Acta Crystallographica E, 2006; COD 2208889). The relaxed volume is 1.9% larger. In the measured cell, the relaxed fractional coordinates put every atom within 0.08 Å of its measured place."], "notes_on_the_results": {"notes": ["Relaxed Co₄Nb₂O₉: space group P-3c1, 30 atoms in the primitive cell, 11.14 Å³ per atom, 5.62 g/cm³", "Neighbours: Co1 has 6 O (3 at 2.09 and 3 at 2.14 Å) [CoO₆ octahedron, angles 85 to 96°]. Co2 has 6 O (3 at 2.02 and 3 at 2.28 Å) [CoO₆ octahedron, uneven bonds, angles 79 to 104°]. Nb has 6 O (3 at 1.92 and 3 at 2.17 Å) [NbO₆ octahedron, uneven bonds, angles 75 to 102°]. O1 has 2 Co at 2.02 Å and 2 Nb at 2.17 Å. O2 has 1 Nb at 1.92 Å and 3 Co (1 at 2.09, 1 at 2.14 and 1 at 2.28 Å). The shortest Co–Co distance is 2.88 Å, Co–Nb 3.07 Å and Nb–Nb 3.08 Å.", "Formation energy: −1.440 eV per atom, from ferromagnetic hcp Co (space group P6_3/mmc), bcc Nb (space group Im-3m) and O₂ molecules.", "Magnetism: antiferromagnetic, with no net moment. Spins are parallel out to 2.88 Å, and opposed in 1/3 of the Co1–Co1 pairs at 3.00 Å and in 2/3 of the Co2–Co2 pairs at 3.44 Å. The spins form (012) layers 1.5 to 2.3 Å apart, two up and two down. The moments within atomic spheres, whose radii are about 0.4 of each atom's shortest bond and so grow with it, are Co1 ±2.45; Co2 ±2.40; O1 ±0.13 and 0.00; O2 ±0.11 and ±0.04 μB.", "This is the lowest state found from 54 collinear starts. On the structure relaxed from parallel spins, rougher runs with fewer k-points give the states these energies in meV per Co, by the share of pairs that are opposed: this order (none of Co1–Co2 at 2.94 Å, 1/3 of Co1–Co1 at 3.01 Å, 2/3 of Co2–Co2 at 3.43 Å, 1/3 of Co1–Co2 at 3.95 Å and all at 4.27 Å), −3.4; none of Co1–Co2 at 2.94 Å, 1/3 of Co1–Co1 at 3.01 Å, 1/3 of Co2–Co2 at 3.43 Å, 1/3 of Co1–Co2 at 3.95 Å and none at 4.27 Å, −1.2; parallel, 0; all of Co1–Co2 at 2.94 Å, none of Co1–Co1 at 3.01 Å, all of Co2–Co2 at 3.43 Å, all of Co1–Co2 at 3.95 Å and none at 4.27 Å, +9.9. With each relaxed and with the full k-points, this state lies 11.0 meV per Co below parallel spins. The list leaves out further states, from +1.6 up.", "This order strains the crystal by up to 1.2% and shifts atoms by up to 0.04 Å, which is averaged out in the structure above. Before that averaging, Co2 has 6 O at 2.02 to 2.32 Å; Co1 has 6 O at 2.05 to 2.16 Å.", "Band gap (revPBE): 0.09 eV, indirect. The least direct gap is 0.11 eV. That is in the zone of the magnetic cell, which is twice as large as the crystal's primitive cell and folds its bands."]}, "run_times": {"this_calculation": ["The learned potential PET-OMat, first guess at the structure, which DFT may not use (30 atoms): 7 s on 4 vCPUs (Intel Xeon).", "revPBE single point, 11 runs (30 atoms): from 10 s (72 k-points, light settings) to 55 s (72 k-points, spin-polarised, light settings) on 4 vCPUs (AMD EPYC), summing to 5.6 min.", "revPBE single point, 31 runs (spin-polarised): from 7 s (30 atoms, 72 k-points, light settings) to 91 s (60 atoms, 36 k-points, light settings) on 16 vCPUs, summing to 14 min.", "revPBE relaxation, 3 runs (spin-polarised): from 32 s (60 atoms, 60 k-points, 2 steps) to 76 s (60 atoms, 30 k-points, 9 steps) on 16 vCPUs, summing to 2.6 min.", "revPBE single point, 2 runs (30 atoms, 72 k-points, spin-polarised, light settings): 60 to 61 s each on 4 vCPUs (AMD EPYC).", "revPBE single point, 14 runs (30 atoms, 72 k-points, spin-polarised, light settings): 28 to 78 s each on 16 vCPUs, summing to 8.9 min.", "revPBE single point with band energies, 2 runs (60 atoms, 200 k-points, spin-polarised): 2.9 min (bands at 25 k-points) and 12 min (bands at 129 k-points) on 16 vCPUs.", "Together these used 11 vCPU-hours."]}}